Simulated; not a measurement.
{"formula": "AuIr5S8", "space_group": "F-43m", "property": "relaxed structure and formation energy", "method": {"name": "r²SCAN", "program": "dft", "known_error": "On compounds other than oxides and halides in our tests, it missed measured formation enthalpies by 0.06 eV per atom and volumes by 1.6% on average. Its competing phases and elements may have used any of our builds. Put on one zero, their energies agreed within 0.13 meV per atom in nine of ten, but about one magnetic run in fifty ended in another state."}, "notes": ["A learned potential took the relaxation's first steps, and DFT finished it. No distortion of lower symmetry was looked for, except any that an order of spins or orbitals brings, so the crystal may be unstable against one.", "The values with spin–orbit coupling rest on a further run, with no atom moved and the spins started along c. All the others leave it out.", "The hull is built from a list of measured and predicted phases of these elements, in the same method. Most of those were relaxed by a learned potential and then loosely by DFT, which in a few left the potential's cell as it was.", "In our tests the cohesive energies of 22 transition metals missed by 0.4 eV per atom on average, and a compound carries its elements' errors in proportion.", "The states at the Fermi level are averaged over about 0.1 eV.", "A label such as Ir1 counts that element's sites, in the structure's order.", "The formation energy is relative to fcc Au, fcc Ir and orthorhombic S₈.", "Our list of phases has no other structure of this formula, so none was compared.", "The magnetic orders were compared without spin–orbit coupling, which is strong on Ir, and can change which is lowest.", "r²SCAN can give a metal moments that are too large, or that the real one lacks, and can choose the wrong order."], "caution": "Some of these results are doubtful; see the notes after them.", "structure": {"cell": {"a": 9.966}, "sites": [["Au", "4a", 0, 0, 0], ["Ir", "4c", 0.25, 0.25, 0.25], ["Ir", "16e", 0.6259, 0.6259, 0.6259], ["S", "16e", 0.3852, 0.3852, 0.3852], ["S", "16e", 0.8602, 0.8602, 0.8602]], "relaxed_in": "r²SCAN", "before_relaxation": {"source": "a guess, made by putting other elements into a known structure and scaling its cell", "space_group": "F-43m", "cell": {"a": 10.013}, "sites": [["Au", "4a", 0, 0, 0], ["Ir", "4c", 0.25, 0.25, 0.25], ["Ir", "16e", 0.6256, 0.6256, 0.6256], ["S", "16e", 0.3825, 0.3825, 0.3825], ["S", "16e", 0.8623, 0.8623, 0.8623]]}}, "values": {"formation_energy_eV_per_atom": -0.351, "energy_above_hull_meV_per_atom": 135, "cohesive_energy_eV_per_atom": 4.83, "band_gap_eV": 0.0, "states_at_fermi_level_per_eV_per_atom": 0.4, "unenhanced_sommerfeld_coefficient_mJ_per_K2_per_mol_of_atoms": 0.93, "density_g_per_cm3": 9.49, "volume_Å3_per_atom": 17.68, "magnetic_order": "ferromagnetic", "kind_of_order_is_decided_in_this_method": false, "net_moment_μB_per_formula_unit": 2.0, "formation_energy_with_spin_orbit_eV_per_atom": -0.355, "band_gap_with_spin_orbit_eV": 0.0, "states_at_fermi_level_with_spin_orbit_per_eV_per_atom": 0.41, "dimensions_of_bonding": 3, "is_polar": false, "nearest_neighbours_Å": {"Ir–S": 2.33, "Au–S": 2.41}, "neighbours": {"Au": "4 S at 2.41 Å [AuS₄ tetrahedron]", "Ir1": "4 S at 2.33 Å [IrS₄ tetrahedron]", "Ir2": "6 S (3 at 2.34 and 3 at 2.40 Å) [IrS₆ octahedron, angles 83 to 96°]", "S1": "4 Ir (1 at 2.33 and 3 at 2.40 Å)", "S2": "3 Ir at 2.34 Å and 1 Au at 2.41 Å"}, "shortest_distances_of_other_pairs_Å": {"Ir–Ir": 3.5}, "lowest_mixture_of_other_formulas": [{"formula": "Ir2S3", "space_group": "Pbcn", "share_of_atoms": 0.714, "formation_energy_eV_per_atom": -0.505, "structure_is_from": "the Materials Project"}, {"formula": "AuIrS2", "space_group": "R-3m", "share_of_atoms": 0.286, "formation_energy_eV_per_atom": -0.438, "structure_is_from": "OQMD"}], "energy_above_that_mixture_meV_per_atom": 135}, "notes_on_the_results": {"notes": ["Through its 4 S, Au shares corners with 12 Ir. Through its 4 S, Ir1 shares corners with 12 Ir (Ir–S–Ir 122°). Through its 6 S, Ir2 shares edges with 6 Ir, and corners with 3 Au and 3 Ir (Ir–S–Ir 122°).", "The magnetic order is undecided, since the lowest states are too close to rank with confidence.", "The Ir ions lie on a symmetry axis and, by a rough count from the net moment, may have their d level partly filled. Uniform strains that split it led to no clearly lower state, but no run started from a Jahn–Teller distortion that alternates from ion to ion. So r²SCAN could have missed a gap that needs such a distortion, or an order of the orbitals or charges."]}, "run_times": {"relaxation_and_ground_state": ["The learned potential PET-MAD, first guess at the structure, which DFT may not use (14 atoms): 15 s on 4 vCPUs (AMD EPYC).", "r²SCAN single point, 10 runs (14 atoms): from 8 s (5×5×5 k-mesh, light settings) to 29 s (7×7×7 k-mesh, spin-polarised) on 4 vCPUs (AMD EPYC), summing to 2.6 min.", "r²SCAN single point, 3 runs (spin-polarised, light settings): from 17 s (28 atoms, 64 k-points) to 48 s (56 atoms, 32 k-points) on 16 vCPUs (AMD EPYC), summing to 86 s.", "r²SCAN relaxation, 4 runs (14 atoms, spin-polarised): from 15 s (6×6×6 k-mesh, 5 steps) to 33 s (7×7×7 k-mesh, 2 steps) on 16 vCPUs (AMD EPYC), summing to 95 s.", "r²SCAN single point with band energies, 2 runs (14 atoms, 7×7×7 k-mesh, spin-polarised): 13 s (bands at 9 k-points) and 25 s (bands at 45 k-points) on 16 vCPUs (AMD EPYC).", "r²SCAN single point with density of states (14 atoms, 4×4×4 k-mesh, 8×8×8 k-mesh for the density of states, spin-polarised): 12 s on 16 vCPUs (AMD EPYC).", "r²SCAN+SOC single point with density of states (14 atoms, 4×4×4 k-mesh, 8×8×8 k-mesh for the density of states): 2.7 min on 16 vCPUs (AMD EPYC).", "Together these used 1.9 vCPU-hours."]}}